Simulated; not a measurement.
{"formula": "MnInAlS4", "space_group": "I-4", "property": "magnetic ordering temperature, exchange couplings and magnons", "method": {"name": "r²SCAN fit to collinear orders' energies, with a classical Monte Carlo", "program": "The DFT code and UppASD 6.0.2", "known_error": "On insulators in our tests, it came within a quarter of the measured ordering temperature for 8 of 17, and was mostly too high."}, "notes": ["These values belong to the calculated collinear order, which may well not be the real one, and another order would have others.", "The couplings are from the energies of collinear orders, with the relaxed crystal held. 12 runs were made, in cells of up to 28 atoms. The k-meshes have 16 to 36 points.", "The Curie–Weiss temperature is much rougher than an ordering temperature, and can have the wrong sign where couplings compete.", "A coupling's neighbours are the number of such pairs that an atom of its first site has, on average.", "With the same couplings, quantum spins S would have mean-field and Curie–Weiss temperatures (S + 1)/S times as large as these classical ones.", "For Cr, Mn, Fe and Ni, r²SCAN's couplings are about 1.2 to 2.2 times too strong (judging by Alaei et al., arXiv:2504.15764). Classical spins order too low, which partly hides that in the temperature.", "The remaining notes are on the crystal's structure and ground state.", "r²SCAN can choose the wrong magnetic order, or give one to a crystal that really has none."], "caution": "Some of these results are doubtful; see the notes after them.", "values": {"neel_temperature_K": 6.1, "mean_field_temperature_K": 13, "curie_weiss_temperature_K": -27, "model_keeps_the_order": null, "magnon_bandwidth_meV": null, "mean_spins_with_what_they_induce_μB": {"Mn": 5.0}, "chief_couplings": [{"pair": "Mn–Mn", "distance_Å": 5.44, "neighbours": 4, "spins": "half opposed", "J_meV": -0.7}, {"pair": "Mn–Mn", "distance_Å": 6.7, "neighbours": 8, "spins": "half opposed", "J_meV": -0.1}, {"pair": "Mn–Mn", "distance_Å": 7.69, "neighbours": 4, "spins": "opposed", "J_meV": -0.86}]}, "structure": {"cell": {"a": 5.441, "c": 10.973}, "sites": [["Mn", "2a", 0, 0, 0], ["In", "2c", 0, 0.5, 0.25], ["Al", "2b", 0, 0, 0.5], ["S", "8g", 0.223, 0.2518, 0.6218]], "relaxed_in": "r²SCAN", "starting_structure": "a calculated one, made by putting other elements into a structure from the Materials Project or the Crystallography Open Database and relaxing it with the learned potential PET-OMat"}, "ground_state": {"method": "r²SCAN", "program": "dft", "energy_above_hull_meV_per_atom": 24, "magnetic_order": "antiferromagnetic"}, "notes_on_the_results": {"notes": ["They are fitted to E = −Σ J e·e over pairs of unit vectors, so a positive J favours parallel spins. There are 3 couplings, out to 7.7 Å, which take in those of longer bonds. The fit misses the energies by 0.04 meV per spin, where those energies span 5.3 meV per spin.", "All of one atom's couplings add up to: Mn +3.45 meV. In such a sum each counts as positive where it favours this order. In the model, parallel spins lie 5.2 meV per spin above this order, with the structure held.", "Cooled in UppASD, the model ends in a spiral or canted state, 0.01 meV per spin below this order. That gain is 0.4% of the cooled state's energy. In that state the Mn–Mn pairs at 6.70 Å that are parallel in this order have a mean cosine of 0.00, and the Mn–Mn pairs at 6.70 Å that are opposed in this order have a mean cosine of −0.06. The gain is under twice what the fit misses its own energies by, so it doesn't show which state is really lower.", "In a classical Monte Carlo (UppASD) the cooled state orders at 6.1 K, against 13 K in mean field. That state isn't the collinear order that was calculated, but is nearly level with it and has no net moment either, so its temperatures are taken for the crystal's. In one direction its order has next to no stiffness, since its layers or chains are hardly coupled or since couplings cancel, and a lone layer or chain of such spins never quite orders. So the Monte Carlo's figure is only an estimate: the temperature at which the order spreads across the finite sample that was simulated, or across one of its layers. Whether and where the real crystal orders would depend on its anisotropy and on quantum fluctuations, which are left out. Couplings that oppose this order cancel 34% of those that favour it. The Monte Carlo's figure is sensitive to errors in that share.", "The remaining notes are on the crystal's structure and ground state.", "Without a U, the gap in r²SCAN of a compound with moments on an open d shell can be several times too narrow."]}, "run_times": {"this_property": ["r²SCAN single point, 6 runs (14 atoms, spin-polarised): from 11 s (36 k-points) to 26 s (32 k-points) on 4 vCPUs (AMD EPYC), summing to 1.9 min.", "r²SCAN single point, 6 runs (28 atoms, spin-polarised): from 12 s (24 k-points) to 22 s (16 k-points) on 16 vCPUs (AMD EPYC), summing to 95 s.", "UppASD, classical Heisenberg Monte Carlo temperature scan with the model's ground state and spin waves (2 spins and 16 couplings per cell, supercells of some thousands of spins): 2.0 min on 16 vCPUs (AMD EPYC).", "Together these used 65 vCPU-minutes."]}}